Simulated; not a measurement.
{"material": "amorphous Sr₀.₆Ta₀.₄O₁.₆ on 4H-SiC", "family": "amorphous insulators on GaN and silicon carbide", "design": {"channel": "4H-SiC", "host": "Sr", "guest": "Ta", "share": 0.4, "nitrogen": 0}, "what": "one periodic stack of amorphous Sr₀.₆Ta₀.₄O₁.₆ and 4H-SiC(0001), with two interfaces", "formula": "Sr21Ta14C120H24O68Si120", "method": "Quenched from the melt with the learned potential PET-MAD, and partly relaxed in r²SCAN with the channel's inner planes held. The barriers use this stack's line-up, HSE06 edges for the channel, and dielectric-dependent PBE0 edges for the vibrating glass. The channel is two mirrored halves, whose backs are capped with hydrogen and face each other across a gap.", "check_against_measurements": {"summary": "Barriers for holes were compared with 18 photoemission values from three groups, mostly of simple oxides on GaN. A change of insulator within one group's values was 0.63 eV off, against 1.03 eV for predicting no change, but among the metal oxides alone it was hardly better than predicting no change. Barriers for electrons failed the same check (1.6 eV off, no better than no change), and oxynitrides, the interface's own dipole and the other properties are unchecked.", "properties": {"barrier for holes": {"bar": "missed, with an error in a change of 0.63 eV, where 0.5 was allowed and predicting no change gives 1.03", "least_change_taken_as_resolved": "0.65 eV"}}, "failed": {"barrier for electrons": "an error in a change of 1.63 eV, against a bar of 0.50 and 1.60 for predicting no change"}}, "known_limit": "Against 12 measured cases on GaN and SiC, ten of this method's conduction edges were within about 0.8 eV, as often high as low. MgO's was about 3 eV too low, and that of an oxide of Al and Ti 1.5 eV too high. So a change in the barrier for electrons between insulators was no better than predicting none.", "caveats": ["By our own rule, a cell is partly crystallised if its cations' strongest Bragg peak is over half a perfect crystal's. Glassy ones have 0.15 to 0.4 of it, and some lie between.", "The hybrid's gaps of these glasses can miss those of real films by about 2 eV either way. Silica's is 9.9 eV against a measured 8.9 (Afanas'ev and Stesmans, 2000), and MgO's barriers on GaN are 2.3 eV for holes and 0.1 for electrons, against a measured 1.2 and 2.8 (Supardan and colleagues, 2019)."], "quench_ps": 13.8, "partly_crystallised": false, "strongest_bragg_peak_of_the_cations": 0.408, "barriers_ev": {"electrons": -0.136, "holes": 3.158}, "r2scan_gap_at_one_k_point_ev": 1.802, "largest_force_left_ev_angstrom": 0.182, "structure_from_learned_potential": {"lattice_angstrom": [[9.228, 5.328, 0.0], [-9.228, 5.328, 0.0], [0.0, 0.0, 47.458]], "sites_fractional": [["Si", 0.0075, 0.4973, 0.5792], ["Si", 0.1663, 0.8305, 0.5787], ["Si", 0.9958, 0.9997, 0.5779], ["Si", 0.1688, 0.3289, 0.5788], ["Si", 0.3354, 0.6705, 0.5773], ["Si", 0.3345, 0.1623, 0.5773], ["Si", 0.4996, 0.5012, 0.5774], ["Si", 0.6671, 0.833, 0.5759], ["Si", 0.5004, 0.9999, 0.5761], ["Si", 0.6646, 0.3312, 0.5765], ["Si", 0.8299, 0.666, 0.5782], ["Si", 0.8337, 0.166, 0.5769], ["C", 0.1677, 0.6655, 0.5643], ["C", 0.3333, 0.997, 0.5635], ["C", 0.1668, 0.1621, 0.5646], ["C", 0.3335, 0.5012, 0.5649], ["C", 0.5018, 0.8345, 0.5637], ["C", 0.4988, 0.3338, 0.5643], ["C", 0.6658, 0.6659, 0.5636], ["C", 0.832, 0.9994, 0.5635], ["C", 0.6671, 0.1666, 0.5637], ["C", 0.8358, 0.4997, 0.5659], ["C", 0.9977, 0.8322, 0.5653], ["C", 0.0016, 0.3303, 0.5645], ["Si", 0.1667, 0.6662, 0.5248], ["Si", 0.3329, 0.9992, 0.5243], ["Si", 0.1664, 0.1655, 0.5248], ["Si", 0.333, 0.5002, 0.5249], ["Si", 0.5, 0.8334, 0.524], ["Si", 0.4995, 0.3336, 0.5245], ["Si", 0.6666, 0.6665, 0.5242], ["Si", 0.8334, 0.0, 0.5241], ["Si", 0.6668, 0.1668, 0.5241], ["Si", 0.8344, 0.5003, 0.5252], ["Si", 0.9996, 0.8332, 0.5251], ["Si", 0.0005, 0.333, 0.5249], ["C", 0.1667, 0.5, 0.5112], ["C", 0.3333, 0.8333, 0.5112], ["C", 0.1667, 1.0, 0.5112], ["C", 0.3333, 0.3333, 0.5112], ["C", 0.5, 0.6667, 0.5112], ["C", 0.5, 0.1667, 0.5112], ["C", 0.6667, 0.5, 0.5112], ["C", 0.8333, 0.8333, 0.5112], ["C", 0.6667, 1.0, 0.5112], ["C", 0.8333, 0.3333, 0.5112], ["C", 0.0, 0.6667, 0.5112], ["C", 0.0, 0.1667, 0.5112], ["Si", 0.1667, 0.5, 0.4713], ["Si", 0.3333, 0.8333, 0.4713], ["Si", 0.1667, 1.0, 0.4713], ["Si", 0.3333, 0.3333, 0.4713], ["Si", 0.5, 0.6667, 0.4713], ["Si", 0.5, 0.1667, 0.4713], ["Si", 0.6667, 0.5, 0.4713], ["Si", 0.8333, 0.8333, 0.4713], ["Si", 0.6667, 1.0, 0.4713], ["Si", 0.8333, 0.3333, 0.4713], ["Si", 0.0, 0.6667, 0.4713], ["Si", 0.0, 0.1667, 0.4713], ["C", 0.1667, 0.6667, 0.458], ["C", 0.3333, 0.0, 0.458], ["C", 0.1667, 0.1667, 0.458], ["C", 0.3333, 0.5, 0.458], ["C", 0.5, 0.8333, 0.458], ["C", 0.5, 0.3333, 0.458], ["C", 0.6667, 0.6667, 0.458], ["C", 0.8333, 0.0, 0.458], ["C", 0.6667, 0.1667, 0.458], ["C", 0.8333, 0.5, 0.458], ["C", 0.0, 0.8333, 0.458], ["C", 0.0, 0.3333, 0.458], ["Si", 0.1667, 0.6667, 0.4183], ["Si", 0.3333, 0.0, 0.4183], ["Si", 0.1667, 0.1667, 0.4183], ["Si", 0.3333, 0.5, 0.4183], ["Si", 0.5, 0.8333, 0.4183], ["Si", 0.5, 0.3333, 0.4183], ["Si", 0.6667, 0.6667, 0.4183], ["Si", 0.8333, 0.0, 0.4183], ["Si", 0.6667, 0.1667, 0.4183], ["Si", 0.8333, 0.5, 0.4183], ["Si", 0.0, 0.8333, 0.4183], ["Si", 0.0, 0.3333, 0.4183], ["C", 1.0, 0.5, 0.4051], ["C", 0.1667, 0.8333, 0.4051], ["C", 0.0, 0.0, 0.4051], ["C", 0.1667, 0.3333, 0.4051], ["C", 0.3333, 0.6667, 0.4051], ["C", 0.3333, 0.1667, 0.4051], ["C", 0.5, 0.5, 0.4051], ["C", 0.6667, 0.8333, 0.4051], ["C", 0.5, 1.0, 0.4051], ["C", 0.6667, 0.3333, 0.4051], ["C", 0.8333, 0.6667, 0.4051], ["C", 0.8333, 0.1667, 0.4051], ["Si", 1.0, 0.5, 0.3652], ["Si", 0.1667, 0.8333, 0.3652], ["Si", 0.0, 0.0, 0.3652], ["Si", 0.1667, 0.3333, 0.3652], ["Si", 0.3333, 0.6667, 0.3652], ["Si", 0.3333, 0.1667, 0.3652], ["Si", 0.5, 0.5, 0.3652], ["Si", 0.6667, 0.8333, 0.3652], ["Si", 0.5, 1.0, 0.3652], ["Si", 0.6667, 0.3333, 0.3652], ["Si", 0.8333, 0.6667, 0.3652], ["Si", 0.8333, 0.1667, 0.3652], ["C", 0.1667, 0.6667, 0.3519], ["C", 0.3333, 0.0, 0.3519], ["C", 0.1667, 0.1667, 0.3519], ["C", 0.3333, 0.5, 0.3519], ["C", 0.5, 0.8333, 0.3519], ["C", 0.5, 0.3333, 0.3519], ["C", 0.6667, 0.6667, 0.3519], ["C", 0.8333, 0.0, 0.3519], ["C", 0.6667, 0.1667, 0.3519], ["C", 0.8333, 0.5, 0.3519], ["C", 0.0, 0.8333, 0.3519], ["C", 0.0, 0.3333, 0.3519], ["H", 0.1667, 0.6667, 0.3294], ["H", 0.3333, 0.0, 0.3294], ["H", 0.1667, 0.1667, 0.3294], ["H", 0.3333, 0.5, 0.3294], ["H", 0.5, 0.8333, 0.3294], ["H", 0.5, 0.3333, 0.3294], ["H", 0.6667, 0.6667, 0.3294], ["H", 0.8333, 0.0, 0.3294], ["H", 0.6667, 0.1667, 0.3294], ["H", 0.8333, 0.5, 0.3294], ["H", 0.0, 0.8333, 0.3294], ["H", 0.0, 0.3333, 0.3294], ["Si", 0.0056, 0.5061, 0.9998], ["Si", 0.1686, 0.8337, 0.0002], ["Si", 0.0005, 0.0027, 0.0006], ["Si", 0.1645, 0.3359, 0.9983], ["Si", 0.3303, 0.6682, 0.9995], ["Si", 0.3342, 0.1679, 0.9968], ["Si", 0.5002, 0.5017, 0.9975], ["Si", 0.6722, 0.8373, 0.9996], ["Si", 0.5017, 0.9975, 0.9985], ["Si", 0.6682, 0.3353, 0.9966], ["Si", 0.8358, 0.669, 0.0071], ["Si", 0.8345, 0.1661, 0.0], ["C", 0.1673, 0.6691, 0.0145], ["C", 0.335, 0.0019, 0.0123], ["C", 0.1686, 0.169, 0.0123], ["C", 0.3342, 0.5017, 0.0123], ["C", 0.5025, 0.8322, 0.0128], ["C", 0.5016, 0.335, 0.0113], ["C", 0.667, 0.6678, 0.0131], ["C", 0.8346, 0.0011, 0.0143], ["C", 0.6675, 0.169, 0.012], ["C", 0.8343, 0.5, 0.0128], ["C", 0.0026, 0.8364, 0.0141], ["C", 0.9991, 0.3359, 0.0131], ["Si", 0.1673, 0.667, 0.0534], ["Si", 0.3342, 0.0009, 0.0522], ["Si", 0.1677, 0.1678, 0.0522], ["Si", 0.3334, 0.4998, 0.0522], ["Si", 0.5004, 0.8333, 0.0525], ["Si", 0.4996, 0.3329, 0.0517], ["Si", 0.6656, 0.6666, 0.0535], ["Si", 0.8333, 0.0006, 0.0533], ["Si", 0.6663, 0.1672, 0.0521], ["Si", 0.833, 0.4987, 0.0533], ["Si", 0.0012, 0.8345, 0.054], ["Si", 0.0002, 0.3338, 0.0527], ["C", 0.1667, 0.5, 0.0662], ["C", 0.3333, 0.8333, 0.0662], ["C", 0.1667, 1.0, 0.0662], ["C", 0.3333, 0.3333, 0.0662], ["C", 0.5, 0.6667, 0.0662], ["C", 0.5, 0.1667, 0.0662], ["C", 0.6667, 0.5, 0.0662], ["C", 0.8333, 0.8333, 0.0662], ["C", 0.6667, 1.0, 0.0662], ["C", 0.8333, 0.3333, 0.0662], ["C", 0.0, 0.6667, 0.0662], ["C", 0.0, 0.1667, 0.0662], ["Si", 0.1667, 0.5, 0.1061], ["Si", 0.3333, 0.8333, 0.1061], ["Si", 0.1667, 1.0, 0.1061], ["Si", 0.3333, 0.3333, 0.1061], ["Si", 0.5, 0.6667, 0.1061], ["Si", 0.5, 0.1667, 0.1061], ["Si", 0.6667, 0.5, 0.1061], ["Si", 0.8333, 0.8333, 0.1061], ["Si", 0.6667, 1.0, 0.1061], ["Si", 0.8333, 0.3333, 0.1061], ["Si", 0.0, 0.6667, 0.1061], ["Si", 0.0, 0.1667, 0.1061], ["C", 0.1667, 0.6667, 0.1194], ["C", 0.3333, 0.0, 0.1194], ["C", 0.1667, 0.1667, 0.1194], ["C", 0.3333, 0.5, 0.1194], ["C", 0.5, 0.8333, 0.1194], ["C", 0.5, 0.3333, 0.1194], ["C", 0.6667, 0.6667, 0.1194], ["C", 0.8333, 0.0, 0.1194], ["C", 0.6667, 0.1667, 0.1194], ["C", 0.8333, 0.5, 0.1194], ["C", 0.0, 0.8333, 0.1194], ["C", 0.0, 0.3333, 0.1194], ["Si", 0.1667, 0.6667, 0.1592], ["Si", 0.3333, 0.0, 0.1592], ["Si", 0.1667, 0.1667, 0.1592], ["Si", 0.3333, 0.5, 0.1592], ["Si", 0.5, 0.8333, 0.1592], ["Si", 0.5, 0.3333, 0.1592], ["Si", 0.6667, 0.6667, 0.1592], ["Si", 0.8333, 0.0, 0.1592], ["Si", 0.6667, 0.1667, 0.1592], ["Si", 0.8333, 0.5, 0.1592], ["Si", 0.0, 0.8333, 0.1592], ["Si", 0.0, 0.3333, 0.1592], ["C", 1.0, 0.5, 0.1723], ["C", 0.1667, 0.8333, 0.1723], ["C", 0.0, 0.0, 0.1723], ["C", 0.1667, 0.3333, 0.1723], ["C", 0.3333, 0.6667, 0.1723], ["C", 0.3333, 0.1667, 0.1723], ["C", 0.5, 0.5, 0.1723], ["C", 0.6667, 0.8333, 0.1723], ["C", 0.5, 1.0, 0.1723], ["C", 0.6667, 0.3333, 0.1723], ["C", 0.8333, 0.6667, 0.1723], ["C", 0.8333, 0.1667, 0.1723], ["Si", 1.0, 0.5, 0.2122], ["Si", 0.1667, 0.8333, 0.2122], ["Si", 0.0, 0.0, 0.2122], ["Si", 0.1667, 0.3333, 0.2122], ["Si", 0.3333, 0.6667, 0.2122], ["Si", 0.3333, 0.1667, 0.2122], ["Si", 0.5, 0.5, 0.2122], ["Si", 0.6667, 0.8333, 0.2122], ["Si", 0.5, 1.0, 0.2122], ["Si", 0.6667, 0.3333, 0.2122], ["Si", 0.8333, 0.6667, 0.2122], ["Si", 0.8333, 0.1667, 0.2122], ["C", 0.1667, 0.6667, 0.2255], ["C", 0.3333, 0.0, 0.2255], ["C", 0.1667, 0.1667, 0.2255], ["C", 0.3333, 0.5, 0.2255], ["C", 0.5, 0.8333, 0.2255], ["C", 0.5, 0.3333, 0.2255], ["C", 0.6667, 0.6667, 0.2255], ["C", 0.8333, 0.0, 0.2255], ["C", 0.6667, 0.1667, 0.2255], ["C", 0.8333, 0.5, 0.2255], ["C", 0.0, 0.8333, 0.2255], ["C", 0.0, 0.3333, 0.2255], ["H", 0.1667, 0.6667, 0.2481], ["H", 0.3333, 0.0, 0.2481], ["H", 0.1667, 0.1667, 0.2481], ["H", 0.3333, 0.5, 0.2481], ["H", 0.5, 0.8333, 0.2481], ["H", 0.5, 0.3333, 0.2481], ["H", 0.6667, 0.6667, 0.2481], ["H", 0.8333, 0.0, 0.2481], ["H", 0.6667, 0.1667, 0.2481], ["H", 0.8333, 0.5, 0.2481], ["H", 0.0, 0.8333, 0.2481], ["H", 0.0, 0.3333, 0.2481], ["O", 0.3032, 0.6828, 0.837], ["Sr", 0.0747, 0.5496, 0.8127], ["Sr", 0.3494, 0.9119, 0.8677], ["O", 0.6817, 0.3489, 0.9624], ["O", 0.483, 0.2877, 0.7196], ["O", 0.507, 0.0033, 0.6113], ["Sr", 0.1024, 0.1834, 0.8699], ["O", 0.7347, 0.1293, 0.8042], ["O", 0.8479, 0.1329, 0.8606], ["Ta", 0.8493, 0.0035, 0.9382], ["O", 0.2729, 0.7457, 0.7237], ["O", 0.8035, 0.6603, 0.6128], ["O", 0.6504, 0.3137, 0.611], ["O", 0.5014, 0.693, 0.6572], ["Sr", 0.4937, 0.7828, 0.932], ["O", 0.989, 0.6549, 0.9192], ["O", 0.1155, 0.1217, 0.8215], ["Ta", 0.6472, 0.668, 0.638], ["Ta", 0.4061, 0.6147, 0.8641], ["O", 0.1094, 0.7687, 0.7788], ["Sr", 0.85, 0.4922, 0.6412], ["O", 0.1956, 0.0597, 0.6998], ["Sr", 0.7301, 0.8741, 0.8741], ["O", 0.9594, 0.145, 0.6657], ["O", 0.6886, 0.5727, 0.6688], ["O", 0.415, 0.3407, 0.803], ["O", 0.822, 0.1569, 0.7388], ["O", 0.4309, 0.5649, 0.7483], ["Sr", 0.5215, 0.7532, 0.7162], ["Ta", 0.945, 0.6506, 0.7575], ["O", 0.5595, 0.6589, 0.8397], ["O", 0.0318, 0.7732, 0.7217], ["O", 0.973, 0.0025, 0.6124], ["O", 0.0181, 0.1472, 0.9186], ["O", 0.4053, 0.2603, 0.6589], ["O", 0.1834, 0.1724, 0.7588], ["O", 0.1977, 0.555, 0.9156], ["O", 0.3086, 0.6748, 0.966], ["O", 0.5156, 0.5233, 0.6122], ["O", 0.6634, 0.2642, 0.6642], ["Sr", 0.4523, 0.6642, 0.7951], ["Sr", 0.9852, 0.0873, 0.7158], ["O", 0.3341, 0.1676, 0.9623], ["Sr", 0.1439, 0.984, 0.9293], ["O", 0.6414, 0.9675, 0.6559], ["Sr", 0.3232, 0.3755, 0.9303], ["Ta", 0.5097, 0.1764, 0.6391], ["O", 0.8191, 0.8407, 0.6571], ["O", 0.9887, 0.988, 0.9667], ["O", 0.5534, 0.1392, 0.7554], ["O", 0.5691, 0.1561, 0.8558], ["Ta", 0.84, 0.7104, 0.695], ["O", 0.2347, 0.3522, 0.6984], ["Sr", 0.9665, 0.3423, 0.9325], ["Sr", 0.1787, 0.4462, 0.6493], ["O", 0.5151, 0.5193, 0.9636], ["Ta", 0.4462, 0.844, 0.6415], ["O", 0.8401, 0.1492, 0.966], ["Sr", 0.4748, 0.3452, 0.8572], ["Sr", 0.1734, 0.4589, 0.7401], ["O", 0.1799, 0.4137, 0.7912], ["Sr", 0.14, 0.9741, 0.6441], ["Ta", 0.3361, 0.2521, 0.6952], ["Sr", 0.2701, 0.9837, 0.7478], ["O", 0.6936, 0.8407, 0.9652], ["O", 0.28, 0.4134, 0.8559], ["O", 0.316, 0.1677, 0.8919], ["O", 0.2931, 0.8608, 0.917], ["O", 0.3537, 0.1528, 0.6112], ["O", 0.7787, 0.5578, 0.7211], ["O", 0.9489, 0.4794, 0.7587], ["Sr", 0.7564, 0.6139, 0.9393], ["O", 0.8438, 0.8496, 0.9159], ["O", 0.0223, 0.4905, 0.6129], ["Ta", 0.218, 0.259, 0.795], ["O", 0.1688, 0.8307, 0.612], ["O", 0.0306, 0.4982, 0.6948], ["O", 0.2721, 0.7197, 0.6656], ["O", 0.3568, 0.7008, 0.6118], ["Ta", 0.7504, 0.2066, 0.8413], ["Ta", 0.1577, 0.6841, 0.9363], ["O", 0.4857, 0.8084, 0.8805], ["O", 0.7118, 0.02, 0.9165], ["O", 0.7915, 0.6297, 0.778], ["O", 0.1539, 0.3401, 0.9649], ["O", 0.7938, 0.8332, 0.7134], ["O", 0.0025, 0.7329, 0.6707], ["O", 0.8253, 0.1494, 0.6115], ["O", 0.3985, 0.9894, 0.6575], ["O", 0.012, 0.5251, 0.9658], ["Sr", 0.562, 0.4448, 0.7598], ["O", 0.8587, 0.4023, 0.839], ["Ta", 0.1383, 0.6952, 0.6945], ["Ta", 0.678, 0.0777, 0.7662], ["Ta", 0.8329, 0.0227, 0.6395], ["O", 0.6684, 0.8312, 0.6113], ["O", 0.5785, 0.8807, 0.7628], ["O", 0.1811, 0.3219, 0.6119], ["Sr", 0.5156, 0.1433, 0.9324], ["Sr", 0.735, 0.3101, 0.7128], ["O", 0.5046, 0.9861, 0.965], ["O", 0.4974, 0.5669, 0.8954], ["O", 0.151, 0.8234, 0.9663]]}, "structure_after_r2scan": {"lattice_angstrom": [[9.228, 5.328, 0.0], [-9.228, 5.328, 0.0], [0.0, 0.0, 47.458]], "sites_fractional": [["Si", 0.0078, 0.4974, 0.5792], ["Si", 0.1659, 0.831, 0.5788], ["Si", 0.9957, 0.999, 0.5775], ["Si", 0.1681, 0.3281, 0.5788], ["Si", 0.3352, 0.6704, 0.5772], ["Si", 0.3346, 0.1628, 0.5772], ["Si", 0.4994, 0.5009, 0.5776], ["Si", 0.6672, 0.8327, 0.5761], ["Si", 0.5006, 0.0002, 0.576], ["Si", 0.6644, 0.3306, 0.5767], ["Si", 0.8301, 0.6657, 0.5784], ["Si", 0.8338, 0.1662, 0.5768], ["C", 0.1676, 0.6661, 0.5644], ["C", 0.3334, 0.9972, 0.5638], ["C", 0.1668, 0.1619, 0.5646], ["C", 0.3333, 0.5008, 0.5652], ["C", 0.5021, 0.8346, 0.5638], ["C", 0.4991, 0.3341, 0.5645], ["C", 0.6658, 0.6658, 0.5639], ["C", 0.8317, 0.9992, 0.5636], ["C", 0.6673, 0.1666, 0.5638], ["C", 0.8355, 0.4993, 0.5663], ["C", 0.9976, 0.8318, 0.5654], ["C", 0.0015, 0.3304, 0.5645], ["Si", 0.1667, 0.6663, 0.5248], ["Si", 0.3328, 0.9991, 0.5244], ["Si", 0.1665, 0.1653, 0.5248], ["Si", 0.3329, 0.5, 0.5249], ["Si", 0.5002, 0.8335, 0.5241], ["Si", 0.4995, 0.3336, 0.5245], ["Si", 0.6666, 0.6665, 0.5243], ["Si", 0.8332, 0.9999, 0.5241], ["Si", 0.6669, 0.1668, 0.5241], ["Si", 0.8343, 0.5002, 0.5252], ["Si", 0.9996, 0.833, 0.5251], ["Si", 0.0005, 0.3329, 0.5248], ["C", 0.1667, 0.5, 0.5112], ["C", 0.3333, 0.8333, 0.5112], ["C", 0.1667, 1.0, 0.5112], ["C", 0.3333, 0.3333, 0.5112], ["C", 0.5, 0.6667, 0.5112], ["C", 0.5, 0.1667, 0.5112], ["C", 0.6667, 0.5, 0.5112], ["C", 0.8333, 0.8333, 0.5112], ["C", 0.6667, 1.0, 0.5112], ["C", 0.8333, 0.3333, 0.5112], ["C", 0.0, 0.6667, 0.5112], ["C", 0.0, 0.1667, 0.5112], ["Si", 0.1667, 0.5, 0.4713], ["Si", 0.3333, 0.8333, 0.4713], ["Si", 0.1667, 1.0, 0.4713], ["Si", 0.3333, 0.3333, 0.4713], ["Si", 0.5, 0.6667, 0.4713], ["Si", 0.5, 0.1667, 0.4713], ["Si", 0.6667, 0.5, 0.4713], ["Si", 0.8333, 0.8333, 0.4713], ["Si", 0.6667, 1.0, 0.4713], ["Si", 0.8333, 0.3333, 0.4713], ["Si", 0.0, 0.6667, 0.4713], ["Si", 0.0, 0.1667, 0.4713], ["C", 0.1667, 0.6667, 0.458], ["C", 0.3333, 0.0, 0.458], ["C", 0.1667, 0.1667, 0.458], ["C", 0.3333, 0.5, 0.458], ["C", 0.5, 0.8333, 0.458], ["C", 0.5, 0.3333, 0.458], ["C", 0.6667, 0.6667, 0.458], ["C", 0.8333, 0.0, 0.458], ["C", 0.6667, 0.1667, 0.458], ["C", 0.8333, 0.5, 0.458], ["C", 0.0, 0.8333, 0.458], ["C", 0.0, 0.3333, 0.458], ["Si", 0.1667, 0.6667, 0.4183], ["Si", 0.3333, 0.0, 0.4183], ["Si", 0.1667, 0.1667, 0.4183], ["Si", 0.3333, 0.5, 0.4183], ["Si", 0.5, 0.8333, 0.4183], ["Si", 0.5, 0.3333, 0.4183], ["Si", 0.6667, 0.6667, 0.4183], ["Si", 0.8333, 0.0, 0.4183], ["Si", 0.6667, 0.1667, 0.4183], ["Si", 0.8333, 0.5, 0.4183], ["Si", 0.0, 0.8333, 0.4183], ["Si", 0.0, 0.3333, 0.4183], ["C", 1.0, 0.5, 0.4051], ["C", 0.1667, 0.8333, 0.4051], ["C", 0.0, 0.0, 0.4051], ["C", 0.1667, 0.3333, 0.4051], ["C", 0.3333, 0.6667, 0.4051], ["C", 0.3333, 0.1667, 0.4051], ["C", 0.5, 0.5, 0.4051], ["C", 0.6667, 0.8333, 0.4051], ["C", 0.5, 1.0, 0.4051], ["C", 0.6667, 0.3333, 0.4051], ["C", 0.8333, 0.6667, 0.4051], ["C", 0.8333, 0.1667, 0.4051], ["Si", 1.0, 0.5, 0.3652], ["Si", 0.1667, 0.8333, 0.3652], ["Si", 0.0, 0.0, 0.3652], ["Si", 0.1667, 0.3333, 0.3652], ["Si", 0.3333, 0.6667, 0.3652], ["Si", 0.3333, 0.1667, 0.3652], ["Si", 0.5, 0.5, 0.3652], ["Si", 0.6667, 0.8333, 0.3652], ["Si", 0.5, 1.0, 0.3652], ["Si", 0.6667, 0.3333, 0.3652], ["Si", 0.8333, 0.6667, 0.3652], ["Si", 0.8333, 0.1667, 0.3652], ["C", 0.1667, 0.6667, 0.3519], ["C", 0.3333, 0.0, 0.3519], ["C", 0.1667, 0.1667, 0.3519], ["C", 0.3333, 0.5, 0.3519], ["C", 0.5, 0.8333, 0.3519], ["C", 0.5, 0.3333, 0.3519], ["C", 0.6667, 0.6667, 0.3519], ["C", 0.8333, 0.0, 0.3519], ["C", 0.6667, 0.1667, 0.3519], ["C", 0.8333, 0.5, 0.3519], ["C", 0.0, 0.8333, 0.3519], ["C", 0.0, 0.3333, 0.3519], ["H", 0.1667, 0.6667, 0.3294], ["H", 0.3333, 0.0, 0.3294], ["H", 0.1667, 0.1667, 0.3294], ["H", 0.3333, 0.5, 0.3294], ["H", 0.5, 0.8333, 0.3294], ["H", 0.5, 0.3333, 0.3294], ["H", 0.6667, 0.6667, 0.3294], ["H", 0.8333, 0.0, 0.3294], ["H", 0.6667, 0.1667, 0.3294], ["H", 0.8333, 0.5, 0.3294], ["H", 0.0, 0.8333, 0.3294], ["H", 0.0, 0.3333, 0.3294], ["Si", 0.0044, 0.5045, 0.9997], ["Si", 0.1665, 0.8324, 0.0009], ["Si", 0.9971, 0.0014, 0.0004], ["Si", 0.1632, 0.3352, 0.9983], ["Si", 0.3279, 0.6667, 0.9998], ["Si", 0.3324, 0.1664, 0.9968], ["Si", 0.4973, 0.4996, 0.998], ["Si", 0.6703, 0.8371, 1.0], ["Si", 0.5001, 0.9963, 0.9993], ["Si", 0.6654, 0.3336, 0.997], ["Si", 0.835, 0.6686, 0.0095], ["Si", 0.8335, 0.1658, 1.0], ["C", 0.1654, 0.6678, 0.0146], ["C", 0.3334, 0.0009, 0.0123], ["C", 0.1666, 0.1677, 0.0118], ["C", 0.3324, 0.5008, 0.0123], ["C", 0.5003, 0.8304, 0.013], ["C", 0.4993, 0.3335, 0.0113], ["C", 0.6659, 0.6669, 0.0129], ["C", 0.8329, 0.0008, 0.0142], ["C", 0.6665, 0.1682, 0.012], ["C", 0.8331, 0.4994, 0.0125], ["C", 0.0014, 0.8366, 0.0143], ["C", 0.9981, 0.3351, 0.013], ["Si", 0.1671, 0.6666, 0.0534], ["Si", 0.3339, 0.0006, 0.0523], ["Si", 0.1671, 0.1675, 0.052], ["Si", 0.3328, 0.4994, 0.0522], ["Si", 0.5001, 0.8329, 0.0527], ["Si", 0.4988, 0.3321, 0.0517], ["Si", 0.6653, 0.6664, 0.0538], ["Si", 0.8331, 0.0008, 0.0533], ["Si", 0.6661, 0.1669, 0.0521], ["Si", 0.8329, 0.4984, 0.0536], ["Si", 0.0012, 0.8349, 0.0543], ["Si", 0.0001, 0.3337, 0.0526], ["C", 0.1667, 0.5, 0.0662], ["C", 0.3333, 0.8333, 0.0662], ["C", 0.1667, 1.0, 0.0662], ["C", 0.3333, 0.3333, 0.0662], ["C", 0.5, 0.6667, 0.0662], ["C", 0.5, 0.1667, 0.0662], ["C", 0.6667, 0.5, 0.0662], ["C", 0.8333, 0.8333, 0.0662], ["C", 0.6667, 1.0, 0.0662], ["C", 0.8333, 0.3333, 0.0662], ["C", 0.0, 0.6667, 0.0662], ["C", 0.0, 0.1667, 0.0662], ["Si", 0.1667, 0.5, 0.1061], ["Si", 0.3333, 0.8333, 0.1061], ["Si", 0.1667, 1.0, 0.1061], ["Si", 0.3333, 0.3333, 0.1061], ["Si", 0.5, 0.6667, 0.1061], ["Si", 0.5, 0.1667, 0.1061], ["Si", 0.6667, 0.5, 0.1061], ["Si", 0.8333, 0.8333, 0.1061], ["Si", 0.6667, 1.0, 0.1061], ["Si", 0.8333, 0.3333, 0.1061], ["Si", 0.0, 0.6667, 0.1061], ["Si", 0.0, 0.1667, 0.1061], ["C", 0.1667, 0.6667, 0.1194], ["C", 0.3333, 0.0, 0.1194], ["C", 0.1667, 0.1667, 0.1194], ["C", 0.3333, 0.5, 0.1194], ["C", 0.5, 0.8333, 0.1194], ["C", 0.5, 0.3333, 0.1194], ["C", 0.6667, 0.6667, 0.1194], ["C", 0.8333, 0.0, 0.1194], ["C", 0.6667, 0.1667, 0.1194], ["C", 0.8333, 0.5, 0.1194], ["C", 0.0, 0.8333, 0.1194], ["C", 0.0, 0.3333, 0.1194], ["Si", 0.1667, 0.6667, 0.1592], ["Si", 0.3333, 0.0, 0.1592], ["Si", 0.1667, 0.1667, 0.1592], ["Si", 0.3333, 0.5, 0.1592], ["Si", 0.5, 0.8333, 0.1592], ["Si", 0.5, 0.3333, 0.1592], ["Si", 0.6667, 0.6667, 0.1592], ["Si", 0.8333, 0.0, 0.1592], ["Si", 0.6667, 0.1667, 0.1592], ["Si", 0.8333, 0.5, 0.1592], ["Si", 0.0, 0.8333, 0.1592], ["Si", 0.0, 0.3333, 0.1592], ["C", 1.0, 0.5, 0.1723], ["C", 0.1667, 0.8333, 0.1723], ["C", 0.0, 0.0, 0.1723], ["C", 0.1667, 0.3333, 0.1723], ["C", 0.3333, 0.6667, 0.1723], ["C", 0.3333, 0.1667, 0.1723], ["C", 0.5, 0.5, 0.1723], ["C", 0.6667, 0.8333, 0.1723], ["C", 0.5, 1.0, 0.1723], ["C", 0.6667, 0.3333, 0.1723], ["C", 0.8333, 0.6667, 0.1723], ["C", 0.8333, 0.1667, 0.1723], ["Si", 1.0, 0.5, 0.2122], ["Si", 0.1667, 0.8333, 0.2122], ["Si", 0.0, 0.0, 0.2122], ["Si", 0.1667, 0.3333, 0.2122], ["Si", 0.3333, 0.6667, 0.2122], ["Si", 0.3333, 0.1667, 0.2122], ["Si", 0.5, 0.5, 0.2122], ["Si", 0.6667, 0.8333, 0.2122], ["Si", 0.5, 1.0, 0.2122], ["Si", 0.6667, 0.3333, 0.2122], ["Si", 0.8333, 0.6667, 0.2122], ["Si", 0.8333, 0.1667, 0.2122], ["C", 0.1667, 0.6667, 0.2255], ["C", 0.3333, 0.0, 0.2255], ["C", 0.1667, 0.1667, 0.2255], ["C", 0.3333, 0.5, 0.2255], ["C", 0.5, 0.8333, 0.2255], ["C", 0.5, 0.3333, 0.2255], ["C", 0.6667, 0.6667, 0.2255], ["C", 0.8333, 0.0, 0.2255], ["C", 0.6667, 0.1667, 0.2255], ["C", 0.8333, 0.5, 0.2255], ["C", 0.0, 0.8333, 0.2255], ["C", 0.0, 0.3333, 0.2255], ["H", 0.1667, 0.6667, 0.2481], ["H", 0.3333, 0.0, 0.2481], ["H", 0.1667, 0.1667, 0.2481], ["H", 0.3333, 0.5, 0.2481], ["H", 0.5, 0.8333, 0.2481], ["H", 0.5, 0.3333, 0.2481], ["H", 0.6667, 0.6667, 0.2481], ["H", 0.8333, 0.0, 0.2481], ["H", 0.6667, 0.1667, 0.2481], ["H", 0.8333, 0.5, 0.2481], ["H", 0.0, 0.8333, 0.2481], ["H", 0.0, 0.3333, 0.2481], ["O", 0.2323, 0.6448, 0.8457], ["Sr", 0.0128, 0.513, 0.8192], ["Sr", 0.3234, 0.9103, 0.8702], ["O", 0.6791, 0.3485, 0.9626], ["O", 0.4717, 0.3034, 0.7211], ["O", 0.5086, 0.005, 0.6116], ["Sr", 0.0477, 0.1291, 0.8694], ["O", 0.7489, 0.1906, 0.8047], ["O", 0.782, 0.0336, 0.8544], ["Ta", 0.8391, 0.9999, 0.9377], ["O", 0.2843, 0.7673, 0.7218], ["O", 0.8041, 0.6602, 0.6133], ["O", 0.6492, 0.3132, 0.6114], ["O", 0.5027, 0.6928, 0.6572], ["Sr", 0.4899, 0.7801, 0.933], ["O", 0.9882, 0.6567, 0.9197], ["O", 0.0695, 0.1202, 0.8182], ["Ta", 0.6491, 0.6666, 0.6382], ["Ta", 0.3331, 0.5855, 0.8733], ["O", 0.0984, 0.709, 0.7761], ["Sr", 0.85, 0.4894, 0.6413], ["O", 0.1827, 0.0572, 0.7047], ["Sr", 0.672, 0.7896, 0.8731], ["O", 0.9617, 0.1446, 0.6653], ["O", 0.6916, 0.5743, 0.6697], ["O", 0.3721, 0.3274, 0.8031], ["O", 0.7431, 0.0927, 0.7374], ["O", 0.4312, 0.5913, 0.7543], ["Sr", 0.5417, 0.7942, 0.7247], ["Ta", 0.9249, 0.6032, 0.7554], ["O", 0.4686, 0.5959, 0.8442], ["O", 0.0212, 0.7544, 0.7231], ["O", 0.9713, 0.9991, 0.6123], ["O", 0.0117, 0.1421, 0.9194], ["O", 0.388, 0.2381, 0.6609], ["O", 0.1439, 0.2054, 0.7559], ["O", 0.2108, 0.5732, 0.912], ["O", 0.3032, 0.6711, 0.9659], ["O", 0.5152, 0.5211, 0.6128], ["O", 0.6565, 0.2657, 0.6645], ["Sr", 0.3917, 0.6583, 0.8021], ["Sr", 0.966, 0.0989, 0.7154], ["O", 0.3332, 0.165, 0.962], ["Sr", 0.1376, 0.9813, 0.93], ["O", 0.6468, 0.971, 0.6559], ["Sr", 0.3168, 0.365, 0.9309], ["Ta", 0.5057, 0.1723, 0.6387], ["O", 0.8189, 0.8406, 0.6582], ["O", 0.9798, 0.9813, 0.9664], ["O", 0.5257, 0.1494, 0.7596], ["O", 0.5514, 0.136, 0.857], ["Ta", 0.8403, 0.7143, 0.6959], ["O", 0.2302, 0.357, 0.698], ["Sr", 0.969, 0.3415, 0.9311], ["Sr", 0.1922, 0.4596, 0.6473], ["O", 0.511, 0.517, 0.964], ["Ta", 0.4523, 0.8434, 0.6413], ["O", 0.8407, 0.1514, 0.9658], ["Sr", 0.4186, 0.3311, 0.856], ["Sr", 0.1814, 0.4738, 0.7394], ["O", 0.153, 0.4253, 0.7943], ["Sr", 0.1402, 0.9796, 0.6436], ["Ta", 0.3214, 0.2478, 0.6966], ["Sr", 0.2488, 0.9481, 0.7487], ["O", 0.6899, 0.8394, 0.9654], ["O", 0.2243, 0.3756, 0.872], ["O", 0.2666, 0.112, 0.8851], ["O", 0.2929, 0.8662, 0.9201], ["O", 0.3529, 0.1542, 0.6115], ["O", 0.7653, 0.5567, 0.723], ["O", 0.9156, 0.4278, 0.7505], ["Sr", 0.7504, 0.6134, 0.9415], ["O", 0.8264, 0.8426, 0.9152], ["O", 0.0231, 0.4917, 0.613], ["Ta", 0.1798, 0.2634, 0.7936], ["O", 0.1669, 0.8327, 0.6123], ["O", 0.043, 0.5073, 0.6942], ["O", 0.2725, 0.7195, 0.6638], ["O", 0.3573, 0.6993, 0.6118], ["Ta", 0.731, 0.1691, 0.8453], ["Ta", 0.1567, 0.6874, 0.9373], ["O", 0.457, 0.7933, 0.8817], ["O", 0.7049, 0.0298, 0.918], ["O", 0.7915, 0.5701, 0.783], ["O", 0.1537, 0.3426, 0.9647], ["O", 0.7978, 0.837, 0.7155], ["O", 0.0048, 0.7406, 0.6716], ["O", 0.8255, 0.1504, 0.6116], ["O", 0.4021, 0.9863, 0.658], ["O", 0.0112, 0.5217, 0.9654], ["Sr", 0.5439, 0.4491, 0.7633], ["O", 0.8714, 0.3461, 0.8576], ["Ta", 0.1446, 0.7028, 0.6927], ["Ta", 0.6493, 0.0882, 0.771], ["Ta", 0.8356, 0.0235, 0.6389], ["O", 0.6685, 0.8315, 0.6119], ["O", 0.5301, 0.8953, 0.7773], ["O", 0.1771, 0.3166, 0.6119], ["Sr", 0.5256, 0.1365, 0.9332], ["Sr", 0.698, 0.2957, 0.7135], ["O", 0.5027, 0.9809, 0.9659], ["O", 0.4828, 0.5673, 0.8995], ["O", 0.1433, 0.8184, 0.967]]}, "definitions": "The barrier for holes is the channel's valence edge less the insulator's, and that for electrons is the insulator's conduction edge less the channel's. By our own rule, the glass's valence edge passes over one filled level for every 20 anions, which in oxides usually puts it 0.2 to 0.7 eV under the highest, and with nitrogen can put it further. Its conduction edge passes over up to as many empty levels that are spread over fewer than ten atoms.", "run_times": ["r²SCAN and HSE06 on the channel's crystal (8 atoms): 8 s on 16 vCPUs (Intel Xeon).", "melt, quench and vibrations of the glass with PET-MAD, 6 runs (104 atoms): 2,223 to 2,954 s each on 4 vCPUs (AMD EPYC).", "r²SCAN relaxation of the glass in the DFT code, 6 runs (104 atoms): 167 to 684 s each on 16 vCPUs (AMD EPYC).", "levels of the glass in the DFT code, once with HSE06 and twice with dielectric-dependent PBE0, 6 runs (104 atoms): 292 to 450 s each on 16 vCPUs (AMD EPYC).", "melt and quench of the insulator on the channel with PET-MAD, 10 runs (271 atoms): 1,277 to 4,691 s each on 16 vCPUs (AMD EPYC).", "r²SCAN relaxation of the stack in the DFT code, 10 runs (367 atoms): 240 to 507 s each on 16 vCPUs (AMD EPYC)."]}